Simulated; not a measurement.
{"formula": "CeRu2Si2", "space_group": "I4/mmm", "property": "relaxed structure and ground state", "method": {"name": "HSEsol", "program": "dft", "in_general": "The crystal is relaxed with density functional theory in a plane-wave PAW code, using HSEsol, a hybrid of PBEsol with a quarter of exact exchange at short range, with spin. DFT starts from a learned potential's guess (PET-MAD or PET-OMat) where that lies near the starting structure, and from the starting structure too where the guess goes far. A few collinear magnetic orders are tried wherever a moment survives, and the relaxation keeps the starting symmetry unless such an order lowers it. All this is at 0 K, for perfectly ordered crystals, without zero-point energy, spin–orbit coupling, a Hubbard U or long-range dispersion forces. Here r²SCAN relaxes each crystal first and searches its magnetic orders. HSEsol then relaxes it again on a coarser k-mesh, and its energy is corrected to the usual mesh by the change that r²SCAN shows between the two. In HSE06, where we tested it, that leaves an error of about 2 meV per atom in an insulator, and up to 20 in a metal. Where both functionals give a crystal no moments and a gap of over 0.15 eV, and r²SCAN shows that the coarser mesh displaces its structure, that is corrected in the same way.", "caveats": ["Elemental Ce has several states of the f electrons in HSEsol, and we haven't checked that the lowest is found. So a formation energy is less sure than usual.", "HSEsol keeps HSE06's screening length, which HSE06's authors chose partly by its agreement with 13 solids' measured band gaps."]}, "notes": ["Ce's 4f electrons are in the valence. Functionals often place such levels poorly, and we haven't tested HSEsol on them.", "HSEsol began from r²SCAN's result, and ran on a coarser k-mesh. Its energy is corrected to the usual mesh by the change that r²SCAN shows between the two, which in a metal leaves it uncertain by 5 to 20 meV per atom.", "Elemental Ce has several states of the f electrons in HSEsol, and we haven't checked that the lowest is found. So a formation energy is less sure than usual."], "structure": {"cell": {"a": 4.177, "c": 9.695}, "sites": [["Ce", "2a", 0, 0, 0], ["Ru", "4d", 0, 0.5, 0.25], ["Si", "4e", 0, 0, 0.3603]], "relaxed_in": "HSEsol", "starting_structure": "a measured one from the Crystallography Open Database", "before_relaxation": {"space_group": "I4/mmm", "cell": {"a": 4.185, "c": 9.794}, "sites": [["Ce", "2a", 0, 0, 0], ["Ru", "4d", 0, 0.5, 0.25], ["Si", "4e", 0, 0, 0.3684]]}}, "values": {"volume_Å3_per_atom": 16.91, "density_g_per_cm3": 7.82, "formation_energy_eV_per_atom": -1.086, "band_gap_eV": 0.0, "magnetic_order": "antiferromagnetic", "net_spin_moment_μB_per_formula_unit": 0.0, "largest_atomic_spin_moment_μB": 0.96}, "measured": ["Measured at an unlisted temperature: a = 4.185 Å and c = 9.794 Å (Lejay et al., Journal of Crystal Growth 130, 238, 1993; COD 1527725). The relaxed volume is 1.4% smaller. In the measured cell, the relaxed fractional coordinates put every atom within 0.08 Å of its measured place. One Si atom's nearest Si in the measured crystal lies at 2.58 Å, and in the relaxed one those two lie 2.71 Å apart. Either the calculation or the measurement may be at fault, since published coordinates are often much less sure than the cell."], "notes_on_the_results": {"notes": ["Relaxed CeRu₂Si₂: space group I4/mmm, 5 atoms in the primitive cell, 16.91 Å³ per atom, 7.82 g/cm³", "Neighbours: Ce has 8 Ru at 3.20 Å and 10 Si (8 at 3.25 and 2 at 3.49 Å). Ru has 4 Si at 2.35 Å, 4 Ru at 2.95 Å and 4 Ce at 3.20 Å. Si has 4 Ru at 2.35 Å, 1 Si at 2.71 Å and 5 Ce (4 at 3.25 and 1 at 3.49 Å).", "Formation energy: −1.086 eV per atom, from fcc Ce (space group Fm-3m, ferromagnetic in the lowest state that our search found in HSEsol), hcp Ru (space group P6_3/mmc) and Si (space group Fd-3m).", "Magnetism: undecided, since HSEsol can't rank its best parallel and opposed orders. The results here are for the one that is antiferromagnetic, with no net moment. Spins are opposed in all of the Ce–Ce pairs at 4.18 Å and in half at 5.68 Å. The spins form alternating (110) layers, 3.0 Å apart. The moments within atomic spheres, whose radii are about 0.4 of each atom's shortest bond and so grow with it, are Ce ±0.96 μB. r²SCAN searched the magnetic orders from six collinear starts, and its best with opposed spins was then relaxed in HSEsol, as were parallel spins. In HSEsol it lies 27 meV per Ce below them, give or take 100 on these k-meshes, which is too little to rank them. The order that can't be ranked against this one has a net moment. In r²SCAN itself, the best order with opposed spins lies 17.2 meV per Ce above parallel spins.", "r²SCAN had relaxed the crystal to 17.15 Å³ per atom.", "Band gap (HSEsol): none, so it is a metal."]}, "run_times": {"this_calculation": ["r²SCAN single point, 15 runs: from 6 s (5 atoms, 400 k-points, light settings) to 2.1 min (5 atoms, 12×12×12 k-mesh, spin-polarised) on 4 vCPUs (AMD EPYC), summing to 10 min.", "r²SCAN single point, 5 runs (spin-polarised): from 24 s (10 atoms, 256 k-points, light settings) to 8.6 min (20 atoms, 432 k-points) on 16 vCPUs (AMD EPYC), summing to 13 min.", "r²SCAN relaxation (5 atoms, 512 k-points, spin-polarised, 7 steps): 1.7 min on 4 vCPUs (AMD EPYC).", "HSEsol single point, 5 runs (spin-polarised): from 2.0 min (5 atoms, 6×6×6 k-mesh) to 6.4 min (10 atoms, 108 k-points) on 16 vCPUs (AMD EPYC), summing to 20 min.", "PBEsol+U single point, 4 runs (spin-polarised): from 4 s (5 atoms, 32 k-points) to 7 s (10 atoms, 3×3×3 k-mesh) on 4 vCPUs (AMD EPYC), summing to 21 s.", "PBEsol+U search for the lowest filling of the orbitals, 2 runs (spin-polarised, light settings): 4 s (5 atoms, 32 k-points) and 14 s (10 atoms, 3×3×3 k-mesh) on 4 vCPUs (AMD EPYC).", "HSEsol relaxation, 2 runs (spin-polarised, 5 steps): 4.9 min (5 atoms, 6×6×6 k-mesh) and 21 min (10 atoms, 108 k-points) on 16 vCPUs (AMD EPYC).", "Together these used 16 vCPU-hours."]}}